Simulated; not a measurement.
{"formula": "Ba2MgAg3Ga4", "space_group": "P-4m2", "property": "relaxed structure and formation energy", "method": {"name": "r²SCAN", "program": "dft", "known_error": "On alloys and other crystals with few anions or none in our tests, it missed measured formation enthalpies by 0.05 eV per atom and volumes by 1.5% on average. Its competing phases and elements may have used any of our builds. Put on one zero, their energies agreed within 0.13 meV per atom in nine of ten, but about one magnetic run in fifty ended in another state."}, "notes": ["A learned potential took the relaxation's first steps, and DFT finished it. No distortion of lower symmetry was looked for, except any that an order of spins or orbitals brings, so the crystal may be unstable against one.", "The hull is built from a list of measured and predicted phases of these elements, in the same method. Most of those were relaxed by a learned potential and then loosely by DFT, which in a few left the potential's cell as it was.", "In our tests the cohesive energies of 22 transition metals missed by 0.4 eV per atom on average, and a compound carries its elements' errors in proportion.", "The states at the Fermi level are averaged over about 0.1 eV.", "A label such as Ag1 counts that element's sites, in the structure's order.", "The formation energy is relative to bcc Ba, hcp Mg, fcc Ag and α-Ga.", "Our list of phases has no other structure of this formula, so none was compared."], "values": {"formation_energy_eV_per_atom": -0.298, "energy_above_hull_meV_per_atom": 101, "cohesive_energy_eV_per_atom": 2.87, "band_gap_eV": 0.0, "states_at_fermi_level_per_eV_per_atom": 0.64, "unenhanced_sommerfeld_coefficient_mJ_per_K2_per_mol_of_atoms": 1.5, "density_g_per_cm3": 6.24, "volume_Å3_per_atom": 23.99, "magnetic_order": "none", "dimensions_of_bonding": 3, "is_polar": false, "nearest_neighbours_Å": {"Ag–Ga": 2.7, "Mg–Ga": 2.75, "Ba–Ag": 3.55}, "neighbours": {"Ba": "6 Ag (4 at 3.55 and 2 at 3.67 Å), 8 Ga (4 at 3.56 and 4 at 3.57 Å) and 2 Mg at 3.67 Å", "Mg": "4 Ga at 2.75 Å, 4 Ag at 3.30 Å and 4 Ba at 3.67 Å [distorted cuboctahedron]", "Ag1": "4 Ga at 2.75 Å, 4 Mg at 3.30 Å and 4 Ba at 3.67 Å [distorted cuboctahedron]", "Ag2": "5 Ga at 2.70 Å and 4 Ba at 3.55 Å", "Ga1 and Ga2": "4 Ag at 2.70 Å, 4 Ga at 3.30 Å and 4 Ba at 3.56 Å", "Ga3": "3 Ag (1 at 2.70 and 2 at 2.75 Å), 2 Mg at 2.75 Å and 4 Ba at 3.57 Å"}, "lowest_mixture_of_other_formulas": [{"formula": "BaGa2", "space_group": "P6/mmm", "share_of_atoms": 0.6, "formation_energy_eV_per_atom": -0.577, "structure_is_from": "the Materials Project"}, {"formula": "MgAg3", "space_group": "Cmcm", "share_of_atoms": 0.4, "formation_energy_eV_per_atom": -0.13, "structure_is_by_analogy": true}], "energy_above_that_mixture_meV_per_atom": 101}, "structure": {"cell": {"a": 4.66, "c": 11.047}, "sites": [["Ba", "2g", 0, 0.5, 0.2566], ["Mg", "1a", 0, 0, 0], ["Ag", "1b", 0.5, 0.5, 0], ["Ag", "2g", 0, 0.5, 0.6235], ["Ga", "1c", 0.5, 0.5, 0.5], ["Ga", "1d", 0, 0, 0.5], ["Ga", "2g", 0, 0.5, 0.8676]], "relaxed_in": "r²SCAN", "before_relaxation": {"source": "a calculated one from the Alexandria database", "space_group": "P-4m2", "cell": {"a": 4.652, "c": 11.344}, "sites": [["Ba", "2g", 0, 0.5, 0.2563], ["Mg", "1a", 0, 0, 0], ["Ag", "1b", 0.5, 0.5, 0], ["Ag", "2g", 0, 0.5, 0.6251], ["Ga", "1c", 0.5, 0.5, 0.5], ["Ga", "1d", 0, 0, 0.5], ["Ga", "2g", 0, 0.5, 0.8647]]}}, "notes_on_the_results": {"notes": ["No lower state came from starting with parallel or opposed spins."]}, "run_times": {"relaxation_and_ground_state": ["The learned potential PET-MAD, first guess at the structure, which DFT may not use (10 atoms): 19 s on 4 vCPUs (AMD EPYC).", "r²SCAN single point, 11 runs: from 12 s (10 atoms, 128 k-points, light settings) to 55 s (20 atoms, 64 k-points, spin-polarised, light settings) on 4 vCPUs (AMD EPYC), summing to 4.6 min.", "r²SCAN single point (20 atoms, 64 k-points, spin-polarised, light settings): 27 s on 16 vCPUs (AMD EPYC).", "r²SCAN relaxation, 2 runs (10 atoms): 13 s (192 k-points, 5 steps) and 15 s (384 k-points, 6 steps) on 16 vCPUs (AMD EPYC).", "r²SCAN single point with band energies (10 atoms, 196 k-points, bands at 93 k-points): 17 s on 16 vCPUs (AMD EPYC).", "Together these used 39 vCPU-minutes."]}}